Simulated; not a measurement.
{"formula": "Tl2AgYCl6", "space_group": "P2_1/c", "property": "relaxed structure and formation energy", "method": {"name": "r²SCAN+rVV10", "program": "our DFT code"}, "notes": ["A learned potential took the relaxation's first steps, and DFT finished it. No distortion of lower symmetry was looked for, except any that an order of spins or orbitals brings, so the crystal may be unstable against one.", "The values with spin–orbit coupling rest on a further run, with no atom moved. All the others leave it out. In our tests on six compounds, our DFT code and VASP differed by 0.01 eV per atom on average in the coupling's effect on the formation energy.", "The hull is built from a list of measured and predicted phases of these elements, in the same method. Most of those were relaxed by a learned potential and then loosely by DFT, which in a few left the potential's cell as it was.", "In our tests the cohesive energies of 22 transition metals missed by 0.4 eV per atom on average, and a compound carries its elements' errors in proportion.", "Without spin–orbit coupling, which lowers free atoms of Tl, Pb, Bi and Po, the cohesive energy is too high.", "A label such as Cl1 counts that element's sites, in the structure's order.", "Our list of phases has no other structure of this formula, so none was compared.", "r²SCAN+rVV10 puts Cu's and Ag's filled d levels too high, so such a compound's gap is typically 1 to 2 eV too narrow, and can close.", "With spin–orbit coupling a gap in r²SCAN+rVV10 is usually too narrow, so it needn't be nearer the real one than the gap without."], "structure": {"cell": {"a": 7.088, "b": 7.518, "c": 12.433, "beta": 123.5}, "sites": [["Tl", "4e", 0.2234, 0.0733, 0.7489], ["Ag", "2a", 0, 0, 0], ["Y", "2d", 0.5, 0, 0.5], ["Cl", "4e", 0.1531, 0.1888, 0.4591], ["Cl", "4e", 0.2753, 0.7024, 0.4608], ["Cl", "4e", 0.3406, 0.0122, 0.2526]], "relaxed_in": "r²SCAN+rVV10", "before_relaxation": {"source": "a calculated one from the Alexandria database", "space_group": "P2_1/c", "cell": {"a": 7.384, "b": 7.706, "c": 12.674, "beta": 125.07}, "sites": [["Tl", "4e", 0.2284, 0.0672, 0.7483], ["Ag", "2a", 0, 0, 0], ["Y", "2d", 0.5, 0, 0.5], ["Cl", "4e", 0.165, 0.1923, 0.4563], ["Cl", "4e", 0.2657, 0.7137, 0.4558], ["Cl", "4e", 0.3409, 0.0196, 0.2514]]}}, "values": {"formation_energy_eV_per_atom": -1.723, "energy_above_hull_meV_per_atom": 22, "cohesive_energy_eV_per_atom": 3.73, "band_gap_eV": 3.97, "gap_is_direct": false, "least_direct_gap_eV": 3.98, "density_g_per_cm3": 4.92, "volume_Å3_per_atom": 27.62, "magnetic_order": "none", "formation_energy_with_spin_orbit_eV_per_atom": -1.684, "band_gap_with_spin_orbit_eV": 3.7, "least_direct_gap_with_spin_orbit_eV": 3.7, "dimensions_of_bonding": 3, "is_polar": false, "nearest_neighbours_Å": {"Y–Cl": 2.63, "Ag–Cl": 2.71, "Tl–Cl": 3.17}, "neighbours": {"Tl": "8 Cl at 3.17 to 3.53 Å [1 more Cl at 4.04 Å]", "Ag": "6 Cl (2 at 2.71, 2 at 2.72 and 2 at 2.74 Å) [AgCl₆ octahedron]", "Y": "6 Cl at 2.63 Å [YCl₆ octahedron]", "Cl1": "1 Y at 2.63 Å, 1 Ag at 2.74 Å and 3 Tl (1 at 3.17, 1 at 3.42 and 1 at 3.46 Å)", "Cl2": "1 Y at 2.63 Å, 1 Ag at 2.72 Å and 3 Tl (1 at 3.21, 1 at 3.46 and 1 at 3.53 Å)", "Cl3": "1 Y at 2.63 Å, 1 Ag at 2.71 Å and 2 Tl at 3.17 and 3.22 Å"}, "lowest_mixture_of_other_formulas": [{"formula": "Tl2YCl5", "space_group": "Pnma", "share_of_atoms": 0.8, "formation_energy_eV_per_atom": -2.012, "structure_is_from": "Alexandria"}, {"formula": "AgCl", "space_group": "Fm-3m", "share_of_atoms": 0.2, "formation_energy_eV_per_atom": -0.673, "structure_is_from": "the Materials Project"}], "energy_above_that_mixture_meV_per_atom": 22}, "notes_on_the_results": {"notes": ["Through its 8 Cl, Tl shares faces with 1 Ag and 1 Y, edges with 4 Tl, 2 Ag and 2 Y, and corners with 6 Tl, 1 Ag and 1 Y. Through its 6 Cl, Ag shares faces with 2 Tl, edges with 4 Tl, and corners with 2 Tl and 6 Y. Through its 6 Cl, Y shares faces with 2 Tl, edges with 4 Tl, and corners with 2 Tl and 6 Ag.", "The formation energy is relative to hcp Tl, fcc Ag, hcp Y (ferromagnetic in r²SCAN+rVV10, unlike the real metal; the moments lower that metal by about 40 meV per Y atom) and Cl₂ molecules.", "No moments survive from a start with parallel spins.", "The band gap is indirect, from the zone-boundary point k = (0.5, 0, 0) to the zone-boundary point k = (0.5, 0.5, −0.5). The least direct gap lies at the zone-boundary point k = (0.5, 0, 0). Here k is in the reciprocal axes of the conventional cell."], "on_the_method": {"known_error": "On compounds with a large volume per atom in our tests, it missed measured formation enthalpies by 0.06 eV per atom and volumes by 1.7% on average. Its competing phases and elements may have used any of our builds. Put on one zero, their energies agreed within 0.13 meV per atom in nine of ten, but about one magnetic run in fifty ended in another state."}}, "run_times": {"relaxation_and_ground_state": ["The learned potential PET-MAD, first guess at the structure, which DFT may not use (20 atoms): 13 s on 4 vCPUs (AMD EPYC).", "Our DFT code, r²SCAN+rVV10 single point (20 atoms, 24 k-points, spin-polarised): 14 s on 16 vCPUs (Intel Xeon).", "Our DFT code, r²SCAN+rVV10 single point (20 atoms, 12 k-points): 21 s on 4 vCPUs (Intel Xeon).", "Our DFT code, r²SCAN+rVV10 relaxation, 2 runs (20 atoms): 7 s (72 k-points, 2 steps) and 16 s (24 k-points, 7 steps) on 16 vCPUs.", "Our DFT code, r²SCAN+rVV10 single point with band energies, 2 runs (20 atoms, 24 k-points): 9 s (bands at 54 k-points) and 18 s (bands at 41 k-points) on 16 vCPUs (AMD EPYC).", "Our DFT code, r²SCAN+rVV10+SOC single point with band energies, 2 runs (20 atoms, 12 k-points): 10 s (bands at 11 k-points) and 51 s (with a search for the band edges over many further k-points) on 16 vCPUs (AMD EPYC).", "Together these used 36 vCPU-minutes."]}}